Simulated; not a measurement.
{"formula": "ZrS", "space_group": "P4/nmm", "property": "core-level shift in X-ray photoemission", "of": {"line": "S 2p", "reference": "2H-TaS₂, in space group 194"}, "method": {"name": "r²SCAN without spin–orbit coupling, with a core electron lifted to the Fermi level on one atom in a supercell of 32 atoms, and the valence electrons relaxed (ΔSCF). Our own script subtracts the reference crystal's result", "program": "VASP 6.6.1", "known_error": "In our tests on 43 lines of metals it missed the measured shifts by 0.3 eV on average, and Pd's and Pt's in intermetallics were about 0.6 too high."}, "notes": ["A positive shift is a higher binding energy than the reference's. The initial-state part is from the level's depth in the ground state, and the screening part is positive where the hole is screened less well than in the reference. Satellites, vibrations and surfaces are left out.", "The level's depth is from the crystal's own cell, and the screening part from two runs of the supercell with the same settings, with the hole and without. There the hole's atom is a species of its own, and the others may have softer PAW files.", "The reference was calculated at its measured structure."], "values": {"binding_energy_from_the_fermi_level_eV": 162.94, "binding_energy_shift_eV": 2.13, "initial_state_part_eV": 1.98, "screening_part_eV": 0.15, "counted_from": "the Fermi level", "reference_counted_from": "the Fermi level"}, "structure": {"origin_choice": 2, "cell": {"a": 3.602, "c": 5.552}, "sites": [["Zr", "2c", 0.25, 0.25, 0.1861], ["S", "2c", 0.25, 0.25, 0.7036]], "relaxed_in": "r²SCAN", "starting_structure": "a calculated one from the Materials Project"}, "ground_state": {"method": "r²SCAN", "program": "our DFT code", "energy_above_hull_meV_per_atom": 197, "magnetic_order": "none"}, "notes_on_the_results": {"notes": ["The remaining notes are on the crystal's structure and ground state.", "The crystal lies 197 meV per atom above another structure of this formula, one built by analogy with a form of HfS, in space group P-6m2."]}, "run_times": {"this_property": ["VASP, r²SCAN ground state with its core levels, 2 runs: 26 s (6 atoms, 900 k-points) and 44 s (4 atoms, 2,916 k-points) on 16 vCPUs (Intel Xeon).", "VASP, r²SCAN ΔSCF core-level binding energy from a ground state and a core-hole run, 2 runs: 4.9 min (32 atoms, 45 k-points) and 13 min (54 atoms, 48 k-points) on 16 vCPUs.", "Together these used 5.2 vCPU-hours.", "Its runs, timed or not, include those on its reference."]}}